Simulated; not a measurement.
{"formula": "RbHgSb", "space_group": "P6_3/mmc", "property": "optical response and colour of a metal", "method": {"name": "r²SCAN+rVV10", "program": "dft", "known_error": "In our tests on 21 metals, its reflectance near 633 nm missed the measured one by 4 percentage points in the median, but by 19 to 28 in copper, TiN and AuAl₂, and in an earlier test by 38 in VN."}, "notes": ["The spectrum is that of independent particles, without local fields or spin–orbit coupling. The free electrons' damping isn't calculated, but taken as 0.1 eV. The transitions between bands are smeared by 0.1 eV, and their lifetimes, which would smooth peaks and dips, are left out.", "A reflectance is a flat surface's at normal incidence, and the colour is that of its mirror reflection in daylight. They and ε are means over polarisations. The film is free-standing and has that mean ε, and the sunlight is AM1.5G. The sphere is far smaller than the wavelength, and a value for a range is a mean over photon energy.", "The remaining notes are on the crystal's structure and ground state.", "The ground state's two gaps alone don't show whether spin–orbit coupling has inverted the bands."], "caution": "Some of these results are doubtful; see the notes after them.", "structure": {"cell": {"a": 4.839, "c": 10.67}, "sites": [["Rb", "2a", 0, 0, 0], ["Hg", "2c", "1/3", "2/3", 0.25], ["Sb", "2d", "1/3", "2/3", 0.75]], "relaxed_in": "r²SCAN+rVV10", "starting_structure": "a calculated one, made by putting other elements into a structure from the Materials Project or the Crystallography Open Database and relaxing it with the learned potential PET-OMat"}, "values": {"unscreened_plasma_energy_of_free_electrons_eV": null, "polarisation_of_plasmon_and_onset": "none, as they are those of the mean ε", "lowest_plasmon_eV": null, "interband_onset_eV": null, "reflectance_percent": {"450 nm": 43, "550 nm": 41, "633 nm": 33, "650 nm": 32}, "permittivity_at_633_nm": {"ε1": 13, "ε2": 5.8}, "interband_ε2": {"0.5 eV": 11, "0.75 eV": 8.3, "1 eV": 8.5, "1.25 eV": 6.6, "1.5 eV": 5.7, "2 eV": 6.2, "3 eV": 12, "5 eV": 3.0}, "colour_CIELAB": {"L*": 69, "a*": -3, "b*": -4, "C*": 5}, "sunlight_absorbed_by_an_opaque_piece_percent": 65, "daylight_through_a_10_nm_film_percent": 31, "width_of_hyperbolic_range_eV": 0.0, "absorption_of_a_small_sphere_in_water_um2_per_um3": {"400 to 700 nm": 8.4, "700 to 1350 nm": 3.2}, "mean_interband_ε2_from_800_to_2500_nm": 7.8}, "ground_state": {"method": "r²SCAN+rVV10", "program": "dft", "energy_above_hull_meV_per_atom": 0, "magnetic_order": "none"}, "notes_on_the_results": {"notes": ["In this method it is a semimetal, whose few free carriers depend on how the Fermi level is smeared. Their plasma energy comes out about 0.8 eV (1.0 across c and 0.1 along c), which is too rough to count as a value, and the plasmon gets none either.", "Up to 8 eV, the mean ε₂ of the transitions between bands has local peaks of 17 at 2.6 eV and 3.6 at 7.2 eV. It is already over 1 at 0.3 eV, the lowest energy that is looked at, so no onset is given.", "At 633 nm, by axis, ε is 15 + 8.6i across c and 7.4 + 0.10i along c. Depending on the polarisation, it reflects 39% across c and 21% along c, a contrast of 18 points.", "Between 0.5 and 5 eV, a small sphere of it in water absorbs with its most prominent peak at 4.97 eV, where its cross-section for each volume is 120 μm² per μm³ and ε is −2.5 + 2.9i for the polarisation that absorbs most. The sphere's plasmon needs ε₁ near −3.5 and a small ε₂.", "From 2.76 eV to 7.23 eV, ε₁ is negative for one polarisation and positive for another. But to count as hyperbolic it has to be larger in size than ε₂ in both, and no such range is 0.05 eV wide. Within that stretch it comes nearest at 4.72 eV, where ε is −3.3 + 3.5i across c and 3.8 + 3.4i along c.", "The remaining notes are on the crystal's structure and ground state.", "The ground state's bands, in r²SCAN+rVV10, touch or overlap only slightly, and that functional can close a real gap."]}, "run_times": {"this_property": ["r²SCAN+rVV10 single point with independent-particle optics (6 atoms, 324 k-points, 104 bands, k·p interpolation between the k-points): 68 s on 4 vCPUs (Intel Xeon)."]}}